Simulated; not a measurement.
{"formula": "Ba2Ag3AuBi4", "space_group": "P-4m2", "property": "electric field gradients and quadrupole couplings", "method": {"name": "r²SCAN+rVV10", "program": "dft", "known_error": "These runs use's own PAW data, which differ from the ground state's."}, "notes": ["Spin–orbit coupling is left out, which can move the gradients at and beside Au and Bi. In our tests it moved some heavy elements' by next to nothing, and Bi's in Bi₂Se₃ by over half."], "caution": "Some of these results are doubtful; see the notes after them.", "values": {"sites": {"Ba": {"Vzz_1e21_V_per_m2": 1.18, "asymmetry": 0.22, "isotope": "137Ba", "quadrupole_coupling_size_MHz": 6.76, "highest_NQR_line_MHz": 3.41}, "Ag1": {"Vzz_1e21_V_per_m2": -1.17, "asymmetry": 0.0}, "Ag2": {"Vzz_1e21_V_per_m2": -3.42, "asymmetry": 0.07}, "Au": {"Vzz_1e21_V_per_m2": -2.37, "asymmetry": 0.0, "isotope": "197Au", "quadrupole_coupling_size_MHz": 31.3, "highest_NQR_line_MHz": 15.7}, "Bi1": {"Vzz_1e21_V_per_m2": -57.2, "asymmetry": 0.0, "Vzz_axis": "along c", "isotope": "209Bi", "quadrupole_coupling_size_MHz": 584, "highest_NQR_line_MHz": 97.3}, "Bi2": {"Vzz_1e21_V_per_m2": -58.9, "asymmetry": 0.0, "Vzz_axis": "along c", "isotope": "209Bi", "quadrupole_coupling_size_MHz": 601, "highest_NQR_line_MHz": 100}, "Bi3": {"Vzz_1e21_V_per_m2": -17.6, "asymmetry": 0.78, "Vzz_axis": "at right angles to c", "isotope": "209Bi", "quadrupole_coupling_size_MHz": 179, "highest_NQR_line_MHz": 28.4}}}, "structure": {"cell": {"a": 4.95, "c": 11.722}, "sites": [["Ba", "2g", 0, 0.5, 0.2345], ["Ag", "1a", 0, 0, 0], ["Ag", "2g", 0, 0.5, 0.6342], ["Au", "1b", 0.5, 0.5, 0], ["Bi", "1c", 0.5, 0.5, 0.5], ["Bi", "1d", 0, 0, 0.5], ["Bi", "2g", 0, 0.5, 0.8717]], "relaxed_in": "r²SCAN+rVV10", "starting_structure": "a calculated one from the Alexandria database"}, "ground_state": {"method": "r²SCAN+rVV10", "program": "dft", "energy_above_hull_meV_per_atom": 40, "magnetic_order": "none"}, "notes_on_the_results": {"notes": ["The gradients are for atoms at rest. Vzz is the tensor's principal value of largest size. A coupling is the size of eQVzz/h, for the isotope's tabulated quadrupole moment Q (Stone, IAEA, INDC(NDS)-0833, 2021, and for Bi arXiv:2503.19488). A site's number counts its element's sites in the structure's order.", "By Löwdin's projections in the DFT code, Bi1's p orbital along the axis of Vzz holds 1.38 electrons, and the two across it 1.07 each on average; Bi2's p orbital along the axis of Vzz holds 1.39 electrons, and the two across it 1.07 each on average; Bi3's p orbital along the axis of Vzz holds 1.32 electrons, and the two across it 1.26 each on average. These counts move charge from anions to cations, so they compare only between sites with like neighbours, and to about 0.03 electron. In our tests such counts followed large changes of a gradient, but not always those of about 10%.", "The gradient at Au is less sure than the known error says. Those of linear gold(I) were 11 to 38% too small, and those of square-planar gold(III) up to 1.9 mm/s off, most of all where the measured one is near zero.", "At Ba, Ag1, Ag2 and Au, a coarser mesh of k-points may change the gradient by up to a quarter, or by 0.04 × 10²¹ V/m² where it is small."]}, "run_times": {"this_property": ["r²SCAN+rVV10 single point with electric field gradients (10 atoms, 1,440 k-points): 2.4 min on 4 vCPUs (Intel Xeon).", "r²SCAN+rVV10 single point with electric field gradients on a coarser k-mesh as a check (10 atoms, 648 k-points): 31 s on 4 vCPUs (Intel Xeon).", "r²SCAN+rVV10 single point (10 atoms, 294 k-points): 59 s on 4 vCPUs (AMD EPYC).", "Together these used 16 vCPU-minutes."]}}